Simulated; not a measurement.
{"formula": "K4CuV5O15Cl", "space_group": "P4", "property": "surface energy and band edges", "of": {"face": "(1 0 0)", "terminations": ["KO, with K at 1.43 Å beneath it as cut", "O, with VO at 1.56 Å beneath it as cut"]}, "method": {"name": "r²SCAN on a slab", "program": "dft"}, "notes": ["The cut isn't flat, but goes round some atoms.", "The cut breaks 16.6 K–O (2.82 to 3.35 Å), 2.1 Cu–O (1.94 Å) and 2.1 V–O (1.87 Å) bonds per nm², for the two new faces together.", "The slab's two sides differ, so its energy and stress are their means, and any pair of numbers is in the order of the terminations.", "The slab is bare and stoichiometric. A learned potential (PET-OMat) chose its cut and starting positions, from which r²SCAN relaxed it, with its middle held.", "The remaining notes are on the crystal's structure and ground state.", "r²SCAN can choose the wrong magnetic order, or give one to a crystal that really has none."], "caution": "Some of these results are doubtful; see the notes after them.", "structure": {"cell": {"a": 8.841, "c": 5.466}, "sites": [["K", "4d", 0.1533, 0.3149, 0], ["Cu", "1a", 0, 0, 0.4069], ["V", "1b", 0.5, 0.5, 0.4377], ["V", "4d", 0.138, 0.6303, 0.4703], ["O", "1b", 0.5, 0.5, 0.7268], ["O", "2c", 0, 0.5, 0.3507], ["O", "4d", 0.0929, 0.8028, 0.3686], ["O", "4d", 0.1396, 0.622, 0.7687], ["O", "4d", 0.3143, 0.5836, 0.3455], ["Cl", "1a", 0, 0, 0.8707]], "relaxed_in": "r²SCAN", "starting_structure": "a measured one from the Crystallography Open Database", "slab": {"atoms": 78, "thickness_A": 26.5, "surface_cell": {"a": 5.47, "b": 8.84, "gamma": 90.0}}}, "values": {"mean_surface_energy_J_per_m2": null, "ionisation_energy_eV": null, "electron_affinity_eV": null}, "ground_state": {"method": "r²SCAN", "program": "dft", "energy_above_hull_meV_per_atom": 0, "magnetic_order": "ferromagnetic", "kind_of_order_is_decided_in_this_method": false}, "notes_on_the_results": {"notes": ["Those differ slightly, which adds to the error of any difference between the runs, and can by itself fail a check.", "The slab, or the cell that it's set against, may not have kept the crystal's state of spins and orbitals, since the slab has under a quarter of that cell's gap. More than 3.5 Å below the face, neighbouring atoms move 0.7 Å against each other as the slab relaxes, so it may no longer be a piece of this crystal. So its figures are unreliable, and none is given as a value.", "The remaining notes are on the crystal's structure and ground state.", "The magnetic order is undecided, since the lowest states are too close to rank with confidence.", "The gap depends on the order: in r²SCAN and on the same k-points, another state, with opposed spins and no net moment, has a gap that is 0.20 eV wider.", "Without a U, the gap in r²SCAN of a compound with moments on an open d shell can be several times too narrow."], "on_the_method": {"known_error": "None applies, since it gives no value."}}, "run_times": {"this_property": ["The learned potential PET-OMat, first guess at the structure, which DFT may not use (26 atoms): 10 s on 4 vCPUs (Intel Xeon).", "The learned potential PET-OMat, screening and relaxations of candidate slabs, 5 runs: from 72 s (at most 96 atoms, 1 face) to 6.3 min (at most 96 atoms, 7 faces) on 16 vCPUs, summing to 16 min.", "r²SCAN single point, 17 runs (spin-polarised): from 16 s (26 atoms, 96 k-points) to 22 min (156 atoms, 8 k-points, cell with vacuum) on 16 vCPUs, summing to 2.0 h.", "r²SCAN single point (156 atoms, 28 k-points, spin-polarised, cell with vacuum): 27 min on 32 vCPUs (AMD EPYC).", "r²SCAN relaxation in a fixed cell, 4 runs (spin-polarised, cell with vacuum): from 3.2 min (52 atoms, 10 k-points, 9 steps) to 30 min (78 atoms, 35 k-points, 9 steps) on 16 vCPUs (Intel Xeon), summing to 45 min.", "r²SCAN single point, 2 runs (78 atoms, spin-polarised, cell with vacuum): 64 min (16 k-points) and 70 min (49 k-points) on 32 vCPUs (Intel Xeon).", "r²SCAN single point (78 atoms, 49 k-points, spin-polarised, cell with vacuum): 27 min on 16 vCPUs (AMD EPYC).", "r²SCAN single point, with its SCF unconverged (78 atoms, 16 k-points, spin-polarised, cell with vacuum): 28 min on 16 vCPUs (Intel Xeon).", "r²SCAN single point with band energies (26 atoms, 54 k-points, bands at 1 k-point, spin-polarised): 24 s on 16 vCPUs (Intel Xeon).", "r²SCAN single point with band energies (26 atoms, 16 k-points, bands at 1 k-point, spin-polarised): 29 s on 4 vCPUs (Intel Xeon).", "HSE06 single point (26 atoms, 16 k-points, spin-polarised): 48 s on 16 vCPUs (AMD EPYC).", "Together these used 149 vCPU-hours.", "These runs were for 5 cuts of its faces together."]}}